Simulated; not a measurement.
{"series": "Core levels after a step on hydroxylated monoclinic ZrO₂(-111), with 4.5 bridging OH per nm²: first a precursor of Zr binds at O–H and loses NMe₂ as HNMe₂; then the grafted group loses NMe₂ as HNMe₂ to another O–H; and in this step the grafted group loses NMe₂ as HNMe₂ to another O–H", "what_changes": "the rest of the precursor", "about": "These values are gathered from the members' own records, and the series may have further members that aren't given here. A pair of members is compared in the methods that have both. The methods disagree on it if two put it in opposite orders, each by more than any stated margin, and it's otherwise too close to tell if one is within that margin. Signs are counted likewise. A percentage is null where the mean size is within the margin. Agreement between methods doesn't show that they're right.", "quantities": [{"quantity": "Zr 3d5/2 binding energy from the clean face's vacuum level, in eV", "methods_and_checks": ["Plane-wave PAW DFT in VASP 6.6.1, as the difference of total energies with and without a core hole, corrected on a surface for the hole's periodic images. Each functional takes the same structure, which r²SCAN+rVV10 in our DFT code relaxed, mostly from a learned potential's proposal. Each element's binding energies are tied to one measured line, so the functionals' agreement on their size shows little, and it's their changes between members that test them. The runs have a frozen core, and on our test molecules r²SCAN's 2p shifts of Al, Si, P and S were on average 6 to 7% larger than all-electron PySCF's, by up to 0.6 eV, and some metals' were off by as large a share or more. A small shift whose initial- and final-state parts nearly cancel can be off by a larger one. A member with unlike atoms of an element gives the sort that its note names. Unless the quantity names an element, that atom can be of another element from one member to the next, as the one that binds comes first. Outside metals each face has its own zero, its vacuum level, so a change of binding energy between faces includes that of their potentials, and spectra wouldn't show it as it stands. Members can differ in their site and coverage, and their own records have the known errors."], "members": [{"member": "Zr(NMe₂)₄", "note": "3d5/2 of Zr in C2H6NZr, bonded to N, and to 4 O of the surface; its sort is unchecked against measurements", "r²SCAN": 184.98, "HSE06": 184.97, "PBEsol": 184.74}, {"member": "ZrCp(NMe₂)₃", "note": "3d5/2 of Zr in C5H5Zr, bonded to 5 C, and to 3 O of the surface; its sort is unchecked against measurements", "r²SCAN": 185.87, "HSE06": 185.84, "PBEsol": 185.6}], "agreement": {"margin": 0.1, "all methods": {"on_each_member's_sign": {"agree": 2, "disagree": 0}, "on_each_pair's_order": {"agree": 1, "disagree": 0}}, "HSE06 against r²SCAN": {"on_each_member's_sign": {"agree": 2, "disagree": 0}, "on_each_pair's_order": {"agree": 1, "disagree": 0}, "mean_difference": -0.02, "mean_absolute_difference_as_percent_of_the_mean_size": 0.0, "mean_absolute_difference_in_changes_between_members_as_percent_of_their_mean_size": 2.2}, "PBEsol against r²SCAN": {"on_each_member's_sign": {"agree": 2, "disagree": 0}, "on_each_pair's_order": {"agree": 1, "disagree": 0}, "mean_difference": -0.255, "mean_absolute_difference_as_percent_of_the_mean_size": 0.1, "mean_absolute_difference_in_changes_between_members_as_percent_of_their_mean_size": 3.4}}}, {"quantity": "C 1s binding energy from the clean face's vacuum level, in eV", "methods_and_checks": ["Plane-wave PAW DFT in VASP 6.6.1, as the difference of total energies with and without a core hole, corrected on a surface for the hole's periodic images. Each functional takes the same structure, which r²SCAN+rVV10 in our DFT code relaxed, mostly from a learned potential's proposal. Each element's binding energies are tied to one measured line, so the functionals' agreement on their size shows little, and it's their changes between members that test them. The runs have a frozen core, and on our test molecules r²SCAN's 2p shifts of Al, Si, P and S were on average 6 to 7% larger than all-electron PySCF's, by up to 0.6 eV, and some metals' were off by as large a share or more. A small shift whose initial- and final-state parts nearly cancel can be off by a larger one. A member with unlike atoms of an element gives the sort that its note names. Unless the quantity names an element, that atom can be of another element from one member to the next, as the one that binds comes first. Outside metals each face has its own zero, its vacuum level, so a change of binding energy between faces includes that of their potentials, and spectra wouldn't show it as it stands. Members can differ in their site and coverage, and their own records have the known errors."], "members": [{"member": "Zr(NMe₂)₄", "note": "1s of C in C2H6NZr, bonded to 3 H and N; its sort is unchecked against measurements", "r²SCAN": 290.03, "HSE06": 290.05, "PBEsol": 290.02}, {"member": "ZrCp(NMe₂)₃", "note": "1s of C in C5H5Zr, bonded to H, 2 C and Zr; its sort is unchecked against measurements", "r²SCAN": 289.54, "HSE06": 289.69, "PBEsol": 289.58}], "agreement": {"margin": 0.1, "all methods": {"on_each_member's_sign": {"agree": 2, "disagree": 0}, "on_each_pair's_order": {"agree": 1, "disagree": 0}}, "HSE06 against r²SCAN": {"on_each_member's_sign": {"agree": 2, "disagree": 0}, "on_each_pair's_order": {"agree": 1, "disagree": 0}, "mean_difference": 0.085, "mean_absolute_difference_as_percent_of_the_mean_size": 0.0, "mean_absolute_difference_in_changes_between_members_as_percent_of_their_mean_size": 26.5}, "PBEsol against r²SCAN": {"on_each_member's_sign": {"agree": 2, "disagree": 0}, "on_each_pair's_order": {"agree": 1, "disagree": 0}, "mean_difference": 0.015, "mean_absolute_difference_as_percent_of_the_mean_size": 0.0, "mean_absolute_difference_in_changes_between_members_as_percent_of_their_mean_size": 10.2}}}, {"quantity": "shift from the substrate's own line, of a surface atom that the species has changed, in eV", "methods_and_checks": ["Plane-wave PAW DFT in VASP 6.6.1, as the difference of total energies with and without a core hole, corrected on a surface for the hole's periodic images. Each functional takes the same structure, which r²SCAN+rVV10 in our DFT code relaxed, mostly from a learned potential's proposal. Each element's binding energies are tied to one measured line, so the functionals' agreement on their size shows little, and it's their changes between members that test them. The runs have a frozen core, and on our test molecules r²SCAN's 2p shifts of Al, Si, P and S were on average 6 to 7% larger than all-electron PySCF's, by up to 0.6 eV, and some metals' were off by as large a share or more. A small shift whose initial- and final-state parts nearly cancel can be off by a larger one. A member with unlike atoms of an element gives the sort that its note names. Unless the quantity names an element, that atom can be of another element from one member to the next, as the one that binds comes first. Outside metals each face has its own zero, its vacuum level, so a change of binding energy between faces includes that of their potentials, and spectra wouldn't show it as it stands. Members can differ in their site and coverage, and their own records have the known errors."], "members": [{"member": "Zr(NMe₂)₄", "note": "1s of surface O bonded to Zr, and to Zr of the species; its sort is unchecked against measurements", "r²SCAN": -0.86, "HSE06": -0.88, "PBEsol": -0.83}, {"member": "ZrCp(NMe₂)₃", "note": "1s of surface O bonded to Zr, and to Zr of the species; its sort is unchecked against measurements", "r²SCAN": -0.46, "HSE06": -0.47, "PBEsol": -0.45}], "agreement": {"margin": 0.1, "all methods": {"on_each_member's_sign": {"agree": 2, "disagree": 0}, "on_each_pair's_order": {"agree": 1, "disagree": 0}}, "HSE06 against r²SCAN": {"on_each_member's_sign": {"agree": 2, "disagree": 0}, "on_each_pair's_order": {"agree": 1, "disagree": 0}, "mean_difference": -0.015, "mean_absolute_difference_as_percent_of_the_mean_size": 2.3, "mean_absolute_difference_in_changes_between_members_as_percent_of_their_mean_size": 2.5}, "PBEsol against r²SCAN": {"on_each_member's_sign": {"agree": 2, "disagree": 0}, "on_each_pair's_order": {"agree": 1, "disagree": 0}, "mean_difference": 0.02, "mean_absolute_difference_as_percent_of_the_mean_size": 3.0, "mean_absolute_difference_in_changes_between_members_as_percent_of_their_mean_size": 5.0}}}]}